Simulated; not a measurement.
{"formula": "Mn4As6S3", "space_group": "R3m", "property": "relaxed structure and formation energy", "method": {"name": "r²SCAN", "program": "dft", "known_error": "On magnetic metals in our tests, it missed measured formation enthalpies by 0.08 eV per atom and volumes by 2% on average. Its competing phases and elements may have used any of our builds. Put on one zero, their energies agreed within 0.13 meV per atom in nine of ten, but about one magnetic run in fifty ended in another state."}, "notes": ["The hull is built from a list of measured and predicted phases of these elements, in the same method. Most of those were relaxed by a learned potential and then loosely by DFT, which in a few left the potential's cell as it was.", "In our tests the cohesive energies of 22 transition metals missed by 0.4 eV per atom on average, and a compound carries its elements' errors in proportion.", "A label such as Mn1 counts that element's sites, in the structure's order.", "Our list of phases has no other structure of this formula, so none was compared.", "r²SCAN can give a metal moments that are too large, or that the real one lacks, and can choose the wrong order."], "caution": "Some of these results are doubtful; see the notes after them.", "structure": {"cell": {"a": 7.129, "c": 17.41}, "sites": [["Mn", "3a", 0, 0, 0], ["Mn", "9b", 0.1503, 0.8497, 0.8652], ["As", "3a", 0, 0, 0.2677], ["As", "3a", 0, 0, 0.4055], ["As", "3a", 0, 0, 0.7731], ["As", "9b", 0.1356, 0.8644, 0.1106], ["S", "9b", 0.1694, 0.8306, 0.6022]], "relaxed_in": "r²SCAN", "before_relaxation": {"source": "a guess, made by putting other elements into another crystal's structure, and relaxing or resizing it with learned potentials", "space_group": "R3m", "cell": {"a": 7.164, "c": 17.647}, "sites": [["Mn", "3a", 0, 0, 0], ["Mn", "9b", 0.1494, 0.8506, 0.8529], ["As", "3a", 0, 0, 0.2506], ["As", "3a", 0, 0, 0.3895], ["As", "3a", 0, 0, 0.7616], ["As", "9b", 0.1426, 0.8574, 0.1027], ["S", "9b", 0.1756, 0.8244, 0.5945]]}}, "values": {"formation_energy_eV_per_atom": -0.378, "energy_above_hull_meV_per_atom": 208, "cohesive_energy_eV_per_atom": 3.38, "band_gap_eV": 0.0, "states_at_fermi_level_per_eV_per_atom": 0.29, "unenhanced_sommerfeld_coefficient_mJ_per_K2_per_mol_of_atoms": 0.68, "density_g_per_cm3": 4.98, "volume_Å3_per_atom": 19.65, "magnetic_order": "antiferromagnetic", "kind_of_order_is_decided_in_this_method": true, "net_moment_μB_per_formula_unit": 0.0, "dimensions_of_bonding": 3, "is_polar": true, "nearest_neighbours_Å": {"Mn–S": 2.3, "As–As": 2.4, "Mn–As": 2.45}, "neighbours": {"Mn1": "3 S at 2.32 Å, 3 As at 2.55 Å and 3 Mn at 2.99 Å [MnS₃As₃ octahedron, angles 69 to 98°]", "Mn2": "2 S at 2.30 Å, 4 As (1 at 2.45, 2 at 2.54 and 1 at 2.56 Å) and 1 Mn at 2.99 Å [MnS₂As₄ octahedron, angles 70 to 99°]", "As1": "1 As at 2.40 Å and 3 Mn at 2.56 Å", "As2": "4 As (1 at 2.40 and 3 at 2.53 Å)", "As3": "3 Mn at 2.45 Å", "As4": "3 As (1 at 2.53 and 2 at 2.90 Å) and 3 Mn (2 at 2.54 and 1 at 2.55 Å)", "S": "3 Mn (2 at 2.30 and 1 at 2.32 Å)"}, "lowest_mixture_of_other_formulas": [{"formula": "MnS", "space_group": "F-43m", "share_of_atoms": 0.462, "formation_energy_eV_per_atom": -1.12, "structure_is_from": "the Materials Project"}, {"formula": "As", "share_of_atoms": 0.385}, {"formula": "MnAs", "space_group": "P6_3/mmc", "share_of_atoms": 0.154, "formation_energy_eV_per_atom": -0.446, "structure_is_from": "the Materials Project"}], "energy_above_that_mixture_meV_per_atom": 208}, "notes_on_the_results": {"notes": ["DFT reaches this structure both by itself and after a learned potential has taken the relaxation's first steps. No distortion of lower symmetry was looked for, except any that an order of spins or orbitals brings, so the crystal may be unstable against one.", "The states at the Fermi level are averaged over about 0.1 eV. Its bands overlap so little that this average may be what gives it most of them, so they and the Sommerfeld coefficient are only rough.", "Through its 3 As and 3 S, Mn1 shares edges with 6 Mn. Through its 4 As and 2 S, Mn2 shares edges with 6 Mn.", "The formation energy is relative to antiferromagnetic δ-Mn (lower in r²SCAN than its usual form), black As (not its usual form) and orthorhombic S₈.", "The MnS in the mixture lies 45 meV per atom below its usual form, which is in space group Fm-3m (COD 9008675).", "It has no gap, as the valence and conduction bands overlap, by at least 0.09 eV."]}, "run_times": {"relaxation_and_ground_state": ["The learned potential PET-OMat, first guess at the structure, which DFT may not use (13 atoms): 8 s on 4 vCPUs (Intel Xeon).", "r²SCAN single point (13 atoms, 50 k-points, spin-polarised): 3.1 min on 4 vCPUs (AMD EPYC).", "r²SCAN relaxation, 10 runs: from 12 s (13 atoms, 4×4×4 k-mesh, spin-polarised, 4 steps) to 2.2 min (26 atoms, 81 k-points, spin-polarised, 6 steps) on 16 vCPUs (AMD EPYC), summing to 9.1 min.", "r²SCAN single point, 2 runs (13 atoms): 20 s (6×6×6 k-mesh, light settings) and 23 s (50 k-points, spin-polarised) on 4 vCPUs (AMD EPYC).", "r²SCAN single point, 30 runs (spin-polarised): from 12 s (13 atoms, 6×6×6 k-mesh, light settings) to 52 s (26 atoms, 242 k-points) on 16 vCPUs (AMD EPYC), summing to 11 min.", "r²SCAN single point with band energies, 3 runs (26 atoms, 242 k-points, spin-polarised): from 44 s (bands at 7 k-points) to 1.7 min (bands at 68 k-points) on 16 vCPUs (AMD EPYC), summing to 3.4 min.", "Together these used 6.6 vCPU-hours."]}}